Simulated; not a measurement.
{"formula": "TaCoB", "space_group": "Pnma", "property": "a calculation that gave no result", "of": {"calculation": "magnetocrystalline anisotropy", "settings": {"functional": "r2SCAN", "self-consistent": false}}, "method": {"name": "magnetocrystalline anisotropy, for the crystal as relaxed in r²SCAN", "program": "dft"}, "notes": ["The remaining notes are on the crystal's structure and ground state.", "r²SCAN puts the magnetic metals Cr, Fe and Co too low in energy beside many of their compounds, so one that has been made can seem unstable, most of all where that element is among its competing phases."], "caution": "The crystal's structure or ground state is in some doubt; see the notes after the results.", "structure": {"cell": {"a": 5.777, "b": 3.321, "c": 6.728}, "sites": [["Ta", "4c", 0.0248, 0.25, 0.182], ["Co", "4c", 0.1437, 0.25, 0.5601], ["B", "4c", 0.2721, 0.25, 0.8794]], "relaxed_in": "r²SCAN", "starting_structure": "a calculated one from the Open Quantum Materials Database"}, "ground_state": {"method": "r²SCAN", "program": "dft", "energy_above_hull_meV_per_atom": 41, "magnetic_order": "ferromagnetic", "kind_of_order_is_decided_in_this_method": false}, "notes_on_the_results": {"notes": ["The anisotropy is not settled, since the spins' response to spin–orbit coupling comes out unstable. An unstable response may be the method's fault, or the calculated collinear order may be no minimum.", "The remaining notes are on the crystal's structure and ground state.", "The crystal lies 41 meV per atom above another structure of this formula, one built by analogy with a form of TaFeB, in space group P-62m.", "Another structure of this formula, one from the Materials Project in space group Pmmn, lies 32 meV per atom below the crystal.", "The magnetic order is undecided, since the lowest states are too close to rank with confidence. DFT often gives a metal weak moments that the real one lacks, so this one's may not be real."]}, "run_times": {"this_calculation": ["r²SCAN single point with force-theorem magnetic anisotropy, stopped by an error, 3 runs (12 atoms, 378 k-points, spin-polarised): 80 s to 3.1 min each on 16 vCPUs (Intel Xeon), summing to 5.9 min."]}}